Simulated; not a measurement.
{"step": "CH3CH2C(O)CHCCC* → CH3CHC(O)CHCCC* + H*", "face": "Ir(211)", "about": "Part of a network of reactions for the thermal atomic layer deposition of Ir on itself. The slab was cut from the crystal at rev-vdW-DF2's lattice (a = 3.859 Å), and is 8.5 Å thick, with its lowest 50% of atoms held. It has (111) terraces three atoms wide, between (100) steps. In rev-vdW-DF2's tests of this slab with Cl, CO and an adatom, a finer k-mesh than the energies' moved an energy of adsorption by up to 0.008 eV (0.4%), a wider cell (where the site was the same) by 0.009 eV (0.5%), and more held layers by 0.02 eV (1.2%), where the percentages are of those energies' mean size.", "method": "Plane-wave PAW DFT in our DFT code. rev-vdW-DF2 made the structures and vibrations, from starts that learned potentials proposed, and r²SCAN+rVV10, optB88-vdW and RPBE are single points on those structures. optB88-vdW is close kin to rev-vdW-DF2, so their agreement shows little, and RPBE has no dispersion, so it binds large fragments too weakly. A star marks what is adsorbed. Each fragment is alone in its cell on a clean face, where a film that grows is crowded and rough. Energies are electronic, with no zero-point energy unless they say so. The slab is Ir72, with its lowest 36 atoms held, in a cell of 1.09 nm² by 27.5 Å, with a dipole correction. Its k-mesh is 2×2 shifted for structures and 3×3 shifted for energies, which are extrapolated from a Gaussian smearing of 0.2 eV. Each energy had a search for lower electronic states. rev-vdW-DF2's also tested for a magnet, and the other methods have spin only where it found one. Wavenumbers are with the slab held still, so by the reduced mass the stretch of a bond to one of its atoms is too low, by up to about half where that atom is much the lighter. Reactants and products are each at their lowest found, and apart, from runs that aren't among those timed here. Atoms count as bonded within 1.22 times the sum of their covalent radii plus 0.1 Å, and hollows of different stacking aren't told apart.", "search": "The learned potential PET-MAD began 18 scans and 40 guesses with the bonds half made, and refined the lowest, which it also tried at 24 other places. Another learned potential climbed from 32 copies of the lowest tops. DFT tried 4 of the lowest paths, and a lower one may exist. Moves between sites and conformers are taken to be faster than the step. One calculator jumped between all these structures, which is the likely cause of any warning on its trajectory's energy.", "known_errors": ["Against 15 barriers of small molecules on Ru, Rh, Ir and NiAl, derived from measurements (three are those of functionals that match molecular beams, one of them RPBE), the mean absolute error was 0.41 eV (46% of the mean size) in rev-vdW-DF2, 0.50 (55%) in r²SCAN+rVV10, 0.35 (39%) in optB88-vdW and 0.16 (18%) in RPBE. On average rev-vdW-DF2 put the 7 from the gas 0.56 eV (77%) too low, the 5 splittings on the surface 0.29 eV (31%) too low and the 3 recombinations 0.28 eV (22%) too high. In rev-vdW-DF2, 29 differences between them of over 0.2 eV (0.87 on average) were 58% off, and 86% had the right sign. So rev-vdW-DF2 missed our pass mark (0.2 eV and 25%, with differences under 50% off and 85% right in sign). RPBE met it. Trends between faces are barely tested. No measured case had a halogen, a precursor or a large ligand, or was on Mo or a silicide.", "A random 162 steps were searched again on PET-MAD alone, about three times as hard and from another seed. In rev-vdW-DF2 its top was over 0.1 eV lower (about 14% of a typical barrier) in 24, and that much higher in 11. Only 10 of the lower ones were converged saddles that lead to the products, and those were at most 0.5 eV lower.", "As a test of the program alone, VASP made r²SCAN+rVV10 single points on the same structures for 1099 steps of smaller fragments without spin. Its barriers differed from our DFT code's by a mean 0.004 eV (0.6% of their mean size), and by at most 0.03."], "outcome": "The top is a saddle that was converged on DFT's forces, with a negative curvature along its mode. DFT relaxations from its two sides gave the structures before and after it. Those could stop at 0.05 eV/Å, so either may be a shelf and no true minimum.", "top_above_the_reactants_eV": {"rev-vdW-DF2": 0.65, "r²SCAN+rVV10": 0.51, "optB88-vdW": 0.82, "RPBE": 1.21, "range": "0.70 eV, 88% of their mean size (0.31 eV without RPBE)"}, "reaction_energy_eV": {"rev-vdW-DF2": -0.46, "r²SCAN+rVV10": -0.65, "optB88-vdW": -0.29, "RPBE": 0.07, "range": "0.72 eV, 196% of their mean size (0.36 eV without RPBE)", "signs": "differ, but only by RPBE's"}, "rates": {"about": "By transition-state theory, at kT/h over the highest in free energy of the top and the two sides, with no tunnelling, diffusion or count of equivalent paths. Where two fragments meet, a constant is per site, and is to be multiplied by both coverages. The adsorbate's atoms vibrate harmonically on a rigid slab, with imaginary modes and those under 50 cm⁻¹ raised to that, which understates the entropy of what is loosely bound.", "°C": [200, 300, 400], "forward": {"rev-vdW-DF2_zero_point_change_to_the_top_eV": -0.16, "rev-vdW-DF2_prefactor_over_the_top_at_300_°C_per_s": "9.2e+11", "log10_rate_constant_per_s": {"rev-vdW-DF2": [6.6, 7.6, 8.3], "r²SCAN+rVV10": [8.1, 8.8, 9.3], "optB88-vdW": [4.8, 6.1, 7.0], "RPBE": [0.7, 2.7, 4.2], "range": [7.4, 6.1, 5.1], "range_without_RPBE": [3.3, 2.7, 2.3]}}, "backward": {"rev-vdW-DF2_zero_point_change_to_the_top_eV": 0.03, "rev-vdW-DF2_prefactor_over_the_top_at_300_°C_per_s": "5.5e+12", "log10_rate_constant_per_s": {"rev-vdW-DF2": [0.5, 2.7, 4.2], "r²SCAN+rVV10": [0.0, 2.3, 3.8], "optB88-vdW": [0.6, 2.8, 4.2], "RPBE": [0.4, 2.6, 4.1], "range": [0.6, 0.5, 0.4], "range_without_RPBE": [0.6, 0.5, 0.4]}}}, "in_rev-vdW-DF2": {"apart": {"CH3CH2C(O)CHCCC*": "C to 3 Ir; C to 2 Ir; C to 1 Ir; O to 1 Ir", "CH3CHC(O)CHCCC*": "C to 2 Ir (×3); C to 1 Ir (×3); O to 1 Ir", "H*": "H to 2 Ir"}, "along_the_path": {"before": {"eV_against_the_top_on_the_structures_mesh": -0.16, "parting_C8–H10_Å": 1.1, "bonded": "C to 2 Ir (×2); C to 1 Ir (×2); O to 1 Ir"}, "top": {"eV_against_the_top_on_the_structures_mesh": 0.0, "parting_C8–H10_Å": 1.3, "bonded": "C to 2 Ir (×3); C to 1 Ir (×2); O to 1 Ir; H to 1 Ir"}, "after": {"eV_against_the_top_on_the_structures_mesh": -0.79, "parting_C8–H10_Å": 2.47, "bonded": "C to 2 Ir (×3); C to 1 Ir (×2); O to 1 Ir; H to 2 Ir"}}, "at_the_top": {"bonds_to_the_slab_Å": {"C1–Ir(s)": [1.96, 2.01], "C2–Ir(s)": [2.06, 2.43], "C3–Ir(s)": [2.05, 2.27], "C4–Ir(s)": [2.21], "O7–Ir(s)": [2.05], "C8–Ir(s)": [2.44], "H10–Ir(s)": [1.73]}, "own_bonds_Å": {"C1–C2": 1.4, "C2–C3": 1.41, "C3–C4": 1.43, "C4–C6": 1.48, "C6–O7": 1.31, "C6–C8": 1.48, "C8–H10": 1.3, "C8–C11": 1.52}, "bader_charge_e": -0.85, "bader_charges_e": {"C1": -0.29, "C2": -0.21, "C3": -0.15, "C4": -0.06, "C6": 0.68, "O7": -1.03, "C8": -0.05, "C11": 0.03}, "work_function_eV": {"clean": 5.53, "with_it": 4.66}, "d_band_centre_of_the_bonded_atoms_when_clean_eV": -2.05, "largest_move_of_a_slab_atom_Å": 0.23, "wavenumbers_cm-1": "71i 86 124 156 197 206 238 282 344 373 386 406 445 477 515 527 547 612 632 794 810 865 893 956 1030 1080 1142 1167 1222 1262 1312 1350 1366 1429 1439 1468 1795 2936 2942 3003 3018 3049", "structure_Å": "C1 0.00 0.00 0.80; C2 0.31 1.34 0.52; C3 0.71 2.64 0.87; C4 0.09 3.74 1.54; H5 -0.89 3.57 2.00; C6 0.84 4.95 1.93; O7 2.15 4.90 2.02; C8 0.17 6.16 2.47; H9 0.85 6.60 3.22; H10 0.29 7.25 1.76; C11 -1.26 6.06 2.97; H12 -1.92 5.61 2.21; H13 -1.29 5.46 3.89; H14 -1.65 7.06 3.19; Ir(s) 0.35 -1.79 0.10; Ir(s) -1.86 -0.17 0.06; Ir(s) -0.36 1.58 -1.42; Ir(s) 2.18 2.47 -0.56; Ir(s) -0.05 4.17 -0.63; Ir(s) 2.59 5.09 0.03; Ir(s) 0.27 6.77 0.11"}}, "run_times": ["a search for a fragment's poses with the learned potential PET-MAD (86 atoms): 1,953 s on 16 vCPUs (Intel Xeon).", "a search for a step's saddles with the learned potential PET-MAD (86 atoms): 1,097 s on 16 vCPUs (Intel Xeon).", "rev-vdW-DF2 search for a saddle and its ends in our DFT code, with the learned potential PET-MAD choosing the steps, 2 runs (86 atoms): 1,045 to 2,148 s each on 16 vCPUs (AMD EPYC, Intel Xeon).", "rev-vdW-DF2 relaxation of a slab in our DFT code (72 atoms): 37 s on 16 vCPUs (AMD EPYC).", "rev-vdW-DF2 single point on a slab in our DFT code, with a search for lower electronic states, 3 runs (72 to 86 atoms): 43 to 546 s each on 16 vCPUs (AMD EPYC).", "r²SCAN+rVV10 single point on a slab in our DFT code, with a search for lower electronic states, 2 runs (72 to 86 atoms): 302 to 778 s each on 16 vCPUs (AMD EPYC, Intel Xeon).", "optB88-vdW single point on a slab in our DFT code, with a search for lower electronic states, 2 runs (72 to 86 atoms): 65 to 76 s each on 16 vCPUs (AMD EPYC).", "RPBE single point on a slab in our DFT code, with a search for lower electronic states, 2 runs (72 to 86 atoms): 53 to 169 s each on 16 vCPUs (AMD EPYC, Intel Xeon).", "searches for saddles and their ends with a learned potential, and not DFT (86 atoms): 30 s on one shared H100.", "rev-vdW-DF2 force constants of an adsorbate by finite differences in our DFT code, 3 runs (86 atoms): 807 to 1,864 s each on 16 vCPUs (AMD EPYC, Intel Xeon)."]}